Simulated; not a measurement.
{"material": "amorphous Be₀.₈Al₀.₂O₁.₁ on monolayer MoS₂", "family": "amorphous insulators on monolayer channels", "design": {"channel": "MoS2", "host": "Be", "guest": "Al", "share": 0.2, "nitrogen": 0}, "what": "one periodic stack of amorphous Be₀.₈Al₀.₂O₁.₁ and monolayer MoS₂, with two interfaces", "formula": "Al16Be64Mo12H8O92S24", "method": "A stack is periodic, with one perfect trigonal prismatic sheet of 12 formula units between the two faces of a film of the insulator. The film was melted and quenched alone by the learned potential PET-MAD, with every mass set to 25 u, and four hydrogens on each face, which extra anions balance (two H₂O in an oxide). Restraints kept it within 21 Å, the anions apart, and each hydrogen on an anion near its face. That potential, with D3's dispersion, laid the sheet on the film and set the stack's height. Then r²SCAN+rVV10 relaxed its atoms for up to about eight steps at Γ, and r²SCAN at one other k-point lined up the sheet and the film's middle by the potentials at their atoms. The insulator's edges are medians over 6 cells of the glass alone, which PET-MAD quenched and r²SCAN relaxed. They are from PBE0 with 1/ε∞ of exact exchange, in one snapshot of PET-MAD's zero-point and 300 K vibrations. The sheet is cut from the 2H crystal, as r²SCAN+rVV10 relaxes that. Its edges are the free sheet's in HSE06, each moved as spin–orbit coupling moves r²SCAN's. The code is our DFT code, but for the crystal, the spin–orbit shifts and the glass's ε∞, which are VASP's.", "check_against_measurements": {"summary": "This method failed its check, against 20 barriers for holes by photoemission on MoS₂ and WS₂ of one or more layers. A change of insulator was 1.31 eV off (root mean square), where 0.5 was allowed and predicting no change gives 1.28. The values were 1.0 eV off, and the worst, one each of TiO₂ and ZnO, 2.5 eV. Three changes of channel on silica were 0.95 eV off, against 0.57. Six conduction edges by internal photoemission were from 0.4 eV too low to 1.4 eV too high. These figures are from before hydrogen was tethered to the anions in the melt. The channel's gap, which the barrier for electrons subtracts, is unchecked, as are the density, the permittivity and the bonds.", "properties": {}}, "caveats": ["The barriers rest on the dipoles of the film's faces, which the potential and the assumed amount of hydrogen set, and the standard errors leave that out. The potential feels no long-range field, and nothing keeps a film unpolarised. So a stack's barriers are for the film's middle, between faces whose own can differ by 2 eV. An insulator that is grown on a sheet may meet it quite differently, and its screening of the sheet's gap isn't included.", "A stack has a gap if r²SCAN gives it over 0.3 eV at its one k-point. The others are averaged in, and the mean is unsound if they are the majority.", "By our own rule, a cell is partly crystallised if its cations' strongest Bragg peak is over half a perfect crystal's. Glassy ones have 0.15 to 0.4 of it, and some lie between.", "The hybrid's gaps of these glasses can miss those of real films by about 2 eV either way. Silica's is 9.9 eV against a measured 8.9 (Afanas'ev and Stesmans, 2000).", "The quick quench leaves defects in some films, such as molecules of water, or silicon with under four anions."], "this_stack": {"electron_barrier_ev": 3.851, "hole_barrier_ev": 2.062, "r2scan_gap_at_one_k_point_ev": 2.027}, "mean_of_all_stacks": {"electron_barrier_ev": 3.667, "hole_barrier_ev": 2.246, "percent_with_a_gap": 100.0}, "partly_crystallised": false, "strongest_bragg_peak_of_the_cations": 0.143, "closest_pair_across_without_hydrogen": {"atoms": "S–O", "angstrom": 2.89}, "hydrogens_on_no_anion": 0, "oxygens_with_two_or_more_hydrogens": 1, "quench_ps": 14.4, "structure_from_learned_potential": {"lattice_angstrom": [[11.0, 0.0, 0.0], [-5.5, 9.526, 0.0], [0.0, 0.0, 24.421]], "sites_fractional": [["Mo", 0.1541, 0.6758, 0.0772], ["S", 0.8193, 0.3404, 0.0144], ["S", 0.8199, 0.345, 0.1419], ["Mo", 0.3193, 0.009, 0.0783], ["S", 0.9869, 0.6761, 0.013], ["S", 0.9862, 0.6764, 0.1392], ["Mo", 0.1542, 0.1757, 0.0782], ["S", 0.819, 0.8439, 0.0141], ["S", 0.8196, 0.8424, 0.141], ["Mo", 0.3216, 0.5103, 0.0777], ["S", 0.9857, 0.1752, 0.016], ["S", 0.9864, 0.1759, 0.1421], ["Mo", 0.4861, 0.8416, 0.079], ["S", 0.1534, 0.5079, 0.0142], ["S", 0.1551, 0.5094, 0.141], ["Mo", 0.4876, 0.3436, 0.0777], ["S", 0.1545, 0.0101, 0.0141], ["S", 0.1517, 0.0073, 0.1416], ["Mo", 0.6523, 0.6764, 0.0775], ["S", 0.3204, 0.3427, 0.0141], ["S", 0.3227, 0.3448, 0.1409], ["Mo", 0.8181, 0.0083, 0.0787], ["S", 0.4863, 0.6772, 0.0143], ["S", 0.4869, 0.6754, 0.1421], ["Mo", 0.6523, 0.1749, 0.0788], ["S", 0.3219, 0.8441, 0.0151], ["S", 0.3191, 0.8426, 0.1418], ["Mo", 0.8192, 0.5092, 0.0769], ["S", 0.4866, 0.1755, 0.0146], ["S", 0.4848, 0.1762, 0.1415], ["Mo", 0.9863, 0.8431, 0.077], ["S", 0.6526, 0.5096, 0.0135], ["S", 0.655, 0.512, 0.1409], ["Mo", 0.9867, 0.3428, 0.0785], ["S", 0.6512, 0.0079, 0.0154], ["S", 0.6522, 0.0082, 0.1428], ["O", 0.1144, 0.659, 0.2453], ["Be", 0.8342, 0.8161, 0.2718], ["O", 0.0016, 0.5834, 0.4231], ["Be", 0.6561, 0.0, 0.3888], ["Be", 0.9054, 0.6404, 0.8058], ["O", 0.1686, 0.1198, 0.3517], ["O", 0.0228, 0.3108, 0.9002], ["O", 0.303, 0.8209, 0.8907], ["O", 0.9769, 0.0715, 0.6771], ["O", 0.0215, 0.0825, 0.8935], ["Al", 0.3609, 0.9938, 0.859], ["O", 0.8684, 0.5322, 0.6479], ["Be", 0.1466, 0.2366, 0.3174], ["O", 0.1589, 0.0929, 0.7786], ["O", 0.2903, 0.0115, 0.4184], ["O", 0.4788, 0.456, 0.5139], ["Be", 0.666, 0.1747, 0.8211], ["O", 0.2897, 0.934, 0.7946], ["O", 0.4198, 0.2299, 0.57], ["O", 0.7215, 0.0805, 0.6804], ["O", 0.2434, 0.7731, 0.3588], ["O", 0.1513, 0.9609, 0.5187], ["Be", 0.779, 0.7825, 0.7138], ["Al", 0.2799, 0.527, 0.3594], ["O", 0.4162, 0.0125, 0.5097], ["Al", 0.8759, 0.3663, 0.7779], ["Be", 0.7453, 0.3472, 0.2645], ["Al", 0.9686, 0.3905, 0.4656], ["O", 0.6446, 0.1805, 0.5433], ["O", 0.8815, 0.7253, 0.7017], ["Be", 0.5611, 0.6586, 0.3193], ["Be", 0.0758, 0.0452, 0.5122], ["Be", 0.5278, 0.6107, 0.5153], ["Be", 0.3028, 0.9227, 0.7349], ["O", 0.5874, 0.1123, 0.3796], ["Be", 0.3229, 0.1173, 0.6093], ["O", 0.8181, 0.3996, 0.476], ["O", 0.9649, 0.297, 0.4042], ["O", 0.4625, 0.2702, 0.3551], ["Al", 0.1505, 0.4048, 0.8489], ["O", 0.2675, 0.3355, 0.8464], ["Be", 0.3769, 0.7299, 0.8753], ["O", 0.1594, 0.8563, 0.7058], ["Be", 0.4802, 0.1647, 0.5283], ["Al", 0.9378, 0.1419, 0.441], ["O", 0.4225, 0.6645, 0.3231], ["Al", 0.5097, 0.7123, 0.6938], ["O", 0.5444, 0.5803, 0.8731], ["O", 0.5365, 0.8222, 0.8741], ["Be", 0.6883, 0.3197, 0.5104], ["O", 0.0191, 0.0833, 0.5645], ["Be", 0.8579, 0.9943, 0.8925], ["O", 0.2337, 0.5568, 0.7156], ["Be", 0.5482, 0.0156, 0.5314], ["O", 0.6727, 0.7459, 0.6675], ["O", 0.2426, 0.0576, 0.867], ["O", 0.8738, 0.2081, 0.6019], ["Be", 0.1606, 0.9609, 0.8081], ["O", 0.7971, 0.6921, 0.5855], ["Be", 0.4217, 0.9569, 0.6421], ["O", 0.5385, 0.9714, 0.6022], ["Be", 0.4143, 0.8027, 0.3405], ["O", 0.6917, 0.429, 0.5548], ["Be", 0.0871, 0.9916, 0.3114], ["O", 0.6965, 0.4593, 0.2782], ["O", 0.181, 0.3184, 0.7179], ["Be", 0.9513, 0.1777, 0.5564], ["Al", 0.6083, 0.4336, 0.3454], ["O", 0.6902, 0.0321, 0.8003], ["O", 0.5885, 0.9045, 0.5162], ["O", 0.9566, 0.2397, 0.5008], ["Be", 0.2676, 0.8746, 0.3071], ["O", 0.5418, 0.0787, 0.8623], ["Be", 0.2676, 0.9401, 0.4899], ["Be", 0.0396, 0.5381, 0.2882], ["O", 0.0069, 0.8084, 0.7996], ["Be", 0.2638, 0.6524, 0.4796], ["O", 0.4002, 0.7264, 0.6435], ["O", 0.7211, 0.0246, 0.3235], ["Be", 0.0617, 0.8351, 0.5552], ["Be", 0.6453, 0.3044, 0.7093], ["O", 0.6316, 0.1915, 0.2565], ["O", 0.7659, 0.0022, 0.4319], ["O", 0.6555, 0.448, 0.7203], ["Be", 0.1017, 0.4096, 0.7316], ["O", 0.1153, 0.5034, 0.3373], ["Be", 0.8608, 0.2308, 0.8852], ["Be", 0.4722, 0.7173, 0.4234], ["O", 0.7763, 0.0744, 0.8999], ["Be", 0.0218, 0.7971, 0.7359], ["Be", 0.0873, 0.633, 0.3685], ["O", 0.1059, 0.5313, 0.5028], ["Be", 0.7409, 0.6096, 0.2551], ["Be", 0.1759, 0.5815, 0.5603], ["O", 0.9846, 0.6346, 0.3228], ["O", 0.5621, 0.6848, 0.5698], ["Be", 0.8489, 0.495, 0.3283], ["O", 0.5324, 0.2647, 0.4715], ["O", 0.9049, 0.5369, 0.7631], ["O", 0.7733, 0.8303, 0.7718], ["O", 0.9533, 0.3539, 0.6979], ["O", 0.2949, 0.5697, 0.8664], ["Be", 0.3216, 0.2741, 0.37], ["O", 0.1766, 0.2016, 0.2509], ["O", 0.9964, 0.2162, 0.3116], ["Be", 0.2636, 0.8591, 0.4108], ["Be", 0.9824, 0.3345, 0.3407], ["O", 0.8064, 0.2982, 0.8445], ["O", 0.7659, 0.6075, 0.4588], ["Be", 0.041, 0.029, 0.6219], ["Be", 0.557, 0.4843, 0.6887], ["Be", 0.8199, 0.5529, 0.7112], ["Be", 0.8306, 0.5114, 0.4315], ["O", 0.4431, 0.9922, 0.7044], ["O", 0.0472, 0.069, 0.4518], ["O", 0.3183, 0.5989, 0.4277], ["O", 0.6531, 0.2736, 0.648], ["Al", 0.6866, 0.1497, 0.6131], ["Be", 0.8749, 0.0631, 0.3106], ["O", 0.6724, 0.6981, 0.2743], ["O", 0.5914, 0.7108, 0.4591], ["O", 0.7847, 0.6286, 0.8368], ["O", 0.7523, 0.4444, 0.3771], ["O", 0.207, 0.1047, 0.6524], ["O", 0.3264, 0.6823, 0.5397], ["Be", 0.6182, 0.7389, 0.8797], ["O", 0.8844, 0.3893, 0.2935], ["Be", 0.9008, 0.7142, 0.634], ["Be", 0.6721, 0.8853, 0.7827], ["O", 0.5453, 0.8361, 0.7438], ["O", 0.5128, 0.8541, 0.3943], ["O", 0.4593, 0.5349, 0.7128], ["O", 0.5932, 0.5778, 0.3687], ["Al", 0.6038, 0.0262, 0.735], ["Al", 0.4706, 0.1596, 0.41], ["Be", 0.0319, 0.7439, 0.2711], ["Be", 0.215, 0.1731, 0.8373], ["Be", 0.6276, 0.9896, 0.868], ["O", 0.119, 0.5517, 0.6193], ["Be", 0.4293, 0.3299, 0.4755], ["O", 0.3096, 0.256, 0.4345], ["O", 0.2785, 0.3745, 0.3407], ["O", 0.1478, 0.9, 0.2901], ["Be", 0.52, 0.3968, 0.5685], ["O", 0.2254, 0.7826, 0.466], ["Be", 0.247, 0.6191, 0.6588], ["O", 0.9286, 0.9566, 0.2985], ["Be", 0.6599, 0.632, 0.4277], ["Be", 0.7023, 0.4256, 0.6209], ["Be", 0.8293, 0.7894, 0.8251], ["Be", 0.0696, 0.6577, 0.4794], ["O", 0.576, 0.479, 0.6265], ["Al", 0.1421, 0.1463, 0.713], ["Be", 0.1734, 0.9268, 0.6499], ["Be", 0.1851, 0.1014, 0.418], ["O", 0.7813, 0.8407, 0.8765], ["O", 0.3047, 0.9679, 0.6152], ["O", 0.6782, 0.2296, 0.7566], ["Be", 0.975, 0.476, 0.6506], ["Be", 0.6539, 0.6591, 0.6112], ["Al", 0.8097, 0.6006, 0.5288], ["Be", 0.3924, 0.4931, 0.8629], ["Al", 0.9001, 0.178, 0.6706], ["O", 0.0321, 0.8651, 0.6158], ["Be", 0.6631, 0.8826, 0.4705], ["O", 0.4254, 0.9216, 0.2964], ["O", 0.995, 0.688, 0.5282], ["Al", 0.4861, 0.7921, 0.5748], ["O", 0.8924, 0.7263, 0.2454], ["O", 0.0483, 0.392, 0.7924], ["Be", 0.3045, 0.4651, 0.7165], ["Al", 0.5896, 0.0656, 0.3101], ["H", 0.2637, 0.2555, 0.2311], ["H", 0.1029, 0.1914, 0.2262], ["H", 0.1708, 0.6704, 0.2137], ["H", 0.5603, 0.1694, 0.2288], ["H", 0.073, 0.0379, 0.9059], ["H", 0.204, 0.7674, 0.8979], ["H", 0.0393, 0.231, 0.9098], ["H", 0.6865, 0.5748, 0.8504]]}, "structure_after_r2scan": {"lattice_angstrom": [[11.0, 0.0, 0.0], [-5.5, 9.526, 0.0], [0.0, 0.0, 24.421]], "sites_fractional": [["Mo", 0.1481, 0.698, 0.0749], ["S", 0.8137, 0.3626, 0.012], ["S", 0.8138, 0.3665, 0.1403], ["Mo", 0.314, 0.0315, 0.0769], ["S", 0.9815, 0.6987, 0.0106], ["S", 0.9821, 0.6981, 0.1378], ["Mo", 0.1478, 0.1975, 0.0764], ["S", 0.814, 0.8667, 0.0124], ["S", 0.8145, 0.8637, 0.1402], ["Mo", 0.3153, 0.5315, 0.0748], ["S", 0.9793, 0.1966, 0.0142], ["S", 0.9815, 0.1982, 0.1411], ["Mo", 0.4811, 0.8646, 0.0768], ["S", 0.1465, 0.5297, 0.0113], ["S", 0.1498, 0.5311, 0.1385], ["Mo", 0.4822, 0.3656, 0.0755], ["S", 0.1494, 0.0322, 0.0124], ["S", 0.1459, 0.0292, 0.1403], ["Mo", 0.6477, 0.6985, 0.0757], ["S", 0.3141, 0.3633, 0.0112], ["S", 0.3167, 0.3668, 0.139], ["Mo", 0.8132, 0.031, 0.0774], ["S", 0.4816, 0.6996, 0.0115], ["S", 0.4806, 0.6968, 0.1399], ["Mo", 0.6472, 0.1975, 0.0769], ["S", 0.3162, 0.8673, 0.0129], ["S", 0.3134, 0.8637, 0.1403], ["Mo", 0.8147, 0.5319, 0.075], ["S", 0.4812, 0.1972, 0.0123], ["S", 0.4803, 0.1991, 0.1402], ["Mo", 0.9811, 0.8648, 0.0754], ["S", 0.648, 0.5322, 0.0112], ["S", 0.6493, 0.5331, 0.1394], ["Mo", 0.9805, 0.3644, 0.0766], ["S", 0.6468, 0.0309, 0.0132], ["S", 0.6464, 0.0306, 0.1413], ["O", 0.1168, 0.6631, 0.2453], ["Be", 0.8326, 0.8167, 0.2716], ["O", 0.9999, 0.587, 0.4221], ["Be", 0.6573, 0.996, 0.3876], ["Be", 0.9111, 0.635, 0.8069], ["O", 0.1674, 0.1166, 0.3526], ["O", 0.0286, 0.3009, 0.899], ["O", 0.3053, 0.8116, 0.8906], ["O", 0.9789, 0.0637, 0.6783], ["O", 0.0162, 0.0701, 0.91], ["Al", 0.3639, 0.9862, 0.8596], ["O", 0.8712, 0.5278, 0.6482], ["Be", 0.1486, 0.2334, 0.3179], ["O", 0.1691, 0.09, 0.7779], ["O", 0.2908, 0.0076, 0.4188], ["O", 0.4774, 0.4503, 0.5156], ["Be", 0.6689, 0.1697, 0.822], ["O", 0.2925, 0.927, 0.7955], ["O", 0.422, 0.2239, 0.5709], ["O", 0.7228, 0.0738, 0.6815], ["O", 0.2429, 0.7704, 0.3584], ["O", 0.1554, 0.9563, 0.5205], ["Be", 0.7796, 0.7759, 0.7152], ["Al", 0.2779, 0.5266, 0.3583], ["O", 0.4194, 0.0083, 0.5094], ["Al", 0.8798, 0.3607, 0.7784], ["Be", 0.7305, 0.3545, 0.2601], ["Al", 0.9669, 0.3777, 0.4688], ["O", 0.6481, 0.177, 0.5436], ["O", 0.8827, 0.7195, 0.7027], ["Be", 0.5588, 0.6604, 0.319], ["Be", 0.0775, 0.0378, 0.5137], ["Be", 0.5259, 0.6053, 0.516], ["Be", 0.3051, 0.9139, 0.7357], ["O", 0.5874, 0.1084, 0.38], ["Be", 0.3248, 0.109, 0.6095], ["O", 0.8164, 0.3888, 0.4724], ["O", 0.9765, 0.2918, 0.4075], ["O", 0.4604, 0.2682, 0.3574], ["Al", 0.1559, 0.3974, 0.8484], ["O", 0.2758, 0.3302, 0.8457], ["Be", 0.381, 0.7229, 0.8751], ["O", 0.1615, 0.8465, 0.7064], ["Be", 0.4825, 0.1601, 0.5285], ["Al", 0.9384, 0.1314, 0.4431], ["O", 0.4171, 0.6611, 0.3203], ["Al", 0.5109, 0.7077, 0.6943], ["O", 0.5483, 0.5733, 0.8769], ["O", 0.5408, 0.8158, 0.8742], ["Be", 0.6908, 0.3156, 0.5099], ["O", 0.0198, 0.0744, 0.5659], ["Be", 0.8577, 0.984, 0.8988], ["O", 0.2349, 0.551, 0.7153], ["Be", 0.5514, 0.0119, 0.5315], ["O", 0.6746, 0.7419, 0.6684], ["O", 0.2477, 0.0547, 0.8672], ["O", 0.8766, 0.2023, 0.6036], ["Be", 0.1636, 0.9545, 0.8079], ["O", 0.7985, 0.6877, 0.5863], ["Be", 0.4241, 0.9487, 0.6428], ["O", 0.5417, 0.9669, 0.6025], ["Be", 0.4146, 0.801, 0.3391], ["O", 0.6965, 0.4256, 0.5544], ["Be", 0.0858, 0.9886, 0.3124], ["O", 0.6693, 0.4557, 0.2738], ["O", 0.1831, 0.3125, 0.7178], ["Be", 0.9508, 0.1671, 0.5586], ["Al", 0.6033, 0.432, 0.3439], ["O", 0.6925, 0.0256, 0.8014], ["O", 0.59, 0.9003, 0.5158], ["O", 0.9516, 0.2266, 0.503], ["Be", 0.2662, 0.8718, 0.3064], ["O", 0.5447, 0.0732, 0.8634], ["Be", 0.2701, 0.9354, 0.4905], ["Be", 0.0337, 0.5345, 0.2851], ["O", 0.011, 0.8037, 0.8], ["Be", 0.2635, 0.6473, 0.4792], ["O", 0.4018, 0.7231, 0.6439], ["O", 0.7222, 0.0264, 0.3221], ["Be", 0.0647, 0.8289, 0.5561], ["Be", 0.6471, 0.2983, 0.71], ["O", 0.6203, 0.1938, 0.257], ["O", 0.7666, 0.9959, 0.4308], ["O", 0.6578, 0.4427, 0.721], ["Be", 0.1037, 0.4037, 0.7315], ["O", 0.1089, 0.4962, 0.3359], ["Be", 0.8664, 0.223, 0.8849], ["Be", 0.473, 0.714, 0.4234], ["O", 0.7782, 0.0675, 0.9014], ["Be", 0.0236, 0.7884, 0.7364], ["Be", 0.0849, 0.6342, 0.3681], ["O", 0.1042, 0.525, 0.5023], ["Be", 0.7311, 0.6109, 0.2546], ["Be", 0.1764, 0.5746, 0.5601], ["O", 0.9846, 0.6356, 0.3226], ["O", 0.5639, 0.6812, 0.5703], ["Be", 0.8524, 0.4944, 0.3271], ["O", 0.5317, 0.2605, 0.4722], ["O", 0.9091, 0.5322, 0.7636], ["O", 0.7713, 0.82, 0.7738], ["O", 0.9547, 0.3479, 0.6989], ["O", 0.2995, 0.5623, 0.8665], ["Be", 0.3208, 0.2734, 0.3728], ["O", 0.1866, 0.2097, 0.251], ["O", 0.9987, 0.2157, 0.3112], ["Be", 0.2633, 0.855, 0.4109], ["Be", 0.0019, 0.3312, 0.3467], ["O", 0.8111, 0.2916, 0.845], ["O", 0.7627, 0.6003, 0.4588], ["Be", 0.0422, 0.0205, 0.6229], ["Be", 0.5599, 0.4798, 0.6891], ["Be", 0.8223, 0.5472, 0.712], ["Be", 0.8297, 0.5064, 0.4297], ["O", 0.4455, 0.9867, 0.705], ["O", 0.046, 0.0576, 0.4532], ["O", 0.3182, 0.5971, 0.4266], ["O", 0.6572, 0.27, 0.6484], ["Al", 0.6891, 0.145, 0.6138], ["Be", 0.8753, 0.0628, 0.3097], ["O", 0.6703, 0.7063, 0.2737], ["O", 0.5904, 0.7058, 0.4595], ["O", 0.7919, 0.6221, 0.8396], ["O", 0.7506, 0.4431, 0.3738], ["O", 0.2096, 0.0971, 0.6528], ["O", 0.3273, 0.6752, 0.5393], ["Be", 0.6216, 0.7318, 0.8815], ["O", 0.8754, 0.4019, 0.2826], ["Be", 0.9021, 0.707, 0.6346], ["Be", 0.6706, 0.8765, 0.7844], ["O", 0.545, 0.8292, 0.7451], ["O", 0.515, 0.8485, 0.3923], ["O", 0.4612, 0.5298, 0.7126], ["O", 0.5915, 0.5784, 0.3681], ["Al", 0.6056, 0.0198, 0.736], ["Al", 0.4716, 0.1558, 0.4106], ["Be", 0.0283, 0.7431, 0.271], ["Be", 0.2381, 0.1749, 0.8336], ["Be", 0.6314, 0.9839, 0.8683], ["O", 0.1203, 0.5454, 0.6193], ["Be", 0.4268, 0.3239, 0.4771], ["O", 0.3055, 0.2514, 0.4367], ["O", 0.2764, 0.3722, 0.3424], ["O", 0.1462, 0.8986, 0.29], ["Be", 0.5208, 0.3915, 0.5694], ["O", 0.2263, 0.7777, 0.4661], ["Be", 0.2484, 0.6146, 0.6589], ["O", 0.9294, 0.9567, 0.2983], ["Be", 0.6594, 0.6289, 0.4274], ["Be", 0.7057, 0.4211, 0.6208], ["Be", 0.8294, 0.7812, 0.8269], ["Be", 0.0684, 0.6537, 0.4785], ["O", 0.579, 0.4744, 0.6269], ["Al", 0.1459, 0.1412, 0.7127], ["Be", 0.1759, 0.9182, 0.6507], ["Be", 0.1849, 0.0956, 0.4191], ["O", 0.7847, 0.8333, 0.8787], ["O", 0.3068, 0.9595, 0.6156], ["O", 0.6803, 0.2243, 0.7577], ["Be", 0.9765, 0.4696, 0.651], ["Be", 0.6559, 0.6561, 0.6118], ["Al", 0.8096, 0.5981, 0.5288], ["Be", 0.3974, 0.4881, 0.8641], ["Al", 0.9013, 0.1702, 0.6721], ["O", 0.0345, 0.857, 0.6168], ["Be", 0.6645, 0.8775, 0.4704], ["O", 0.4252, 0.9218, 0.2959], ["O", 0.9949, 0.6831, 0.528], ["Al", 0.487, 0.7874, 0.5747], ["O", 0.8864, 0.7225, 0.2455], ["O", 0.0524, 0.3857, 0.7926], ["Be", 0.3064, 0.4599, 0.7164], ["Al", 0.59, 0.0674, 0.3097], ["H", 0.2761, 0.2766, 0.2352], ["H", 0.115, 0.2064, 0.2268], ["H", 0.1659, 0.6714, 0.212], ["H", 0.5373, 0.1694, 0.2355], ["H", 0.0825, 0.0372, 0.9065], ["H", 0.2051, 0.7551, 0.8948], ["H", 0.0434, 0.2192, 0.9098], ["H", 0.6942, 0.566, 0.8527]]}, "definitions": "The barrier for holes is the channel's valence edge less the insulator's, and that for electrons is the insulator's conduction edge less the channel's. By our own rule, the glass's valence edge passes over one filled level for every 20 anions, which in oxides usually puts it 0.2 to 0.7 eV under the highest, and with nitrogen can put it further. Its conduction edge passes over up to as many empty levels that are spread over fewer than ten atoms.", "run_times": ["r²SCAN and HSE06 on the channel in our DFT code, 2 runs (3 to 12 atoms): 8 to 30 s each on 16 vCPUs (AMD EPYC, Intel Xeon).", "melt, quench and vibrations of the glass with PET-MAD, 6 runs (147 atoms): 2,526 to 6,368 s each on 4 vCPUs (AMD EPYC).", "r²SCAN relaxation of the glass in our DFT code, 6 runs (147 atoms): 114 to 233 s each on 16 vCPUs (AMD EPYC).", "levels of the glass in our DFT code, once with HSE06 and twice with dielectric-dependent PBE0, 6 runs (147 atoms): 139 to 283 s each on 16 vCPUs (AMD EPYC, Intel Xeon).", "melt and quench of the film with PET-MAD, 16 runs (180 atoms): 2,249 to 5,730 s each on 4 vCPUs (AMD EPYC, Intel Xeon).", "relaxation of the sheet on the film with PET-MAD and D3, 16 runs (216 atoms): 363 to 1,248 s each on 4 vCPUs (AMD EPYC).", "r²SCAN+rVV10 relaxation of the stack in our DFT code, 16 runs (216 atoms): 49 to 238 s each on 16 vCPUs (AMD EPYC, Intel Xeon)."]}